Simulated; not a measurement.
{"formula": "Mg2ZrSnO6", "space_group": "R3", "property": "refractive index and optical absorption", "method": {"name": "r²SCAN by independent particles, moved to HSE06's gap, without excitons, local fields, phonons or spin–orbit coupling", "program": "dft", "known_error": "In our tests on 54 crystals with direct gaps over 1.2 eV, it missed the refractive index measured below the gap by 3% on average, while Abbe numbers were about a quarter too high, and absorption near the edge was often only half the measured."}, "notes": ["The remaining notes are on the crystal's structure and ground state.", "The gap in r²SCAN is typically 20 to 30% too narrow, by our tests."], "structure": {"cell": {"a": 5.262, "c": 14.176}, "sites": [["Mg", "3a", 0, 0, 0], ["Mg", "3a", 0, 0, 0.4961], ["Zr", "3a", 0, 0, 0.2098], ["Sn", "3a", 0, 0, 0.7063], ["O", "9b", 0.0338, 0.3601, 0.7713], ["O", "9b", 0.0349, 0.6695, 0.2725]], "relaxed_in": "r²SCAN", "starting_structure": "a calculated one from the Alexandria database"}, "values": {"refractive_index_at_long_wavelengths": 1.9, "electronic_permittivity": 3.6, "refractive_index_at_589_nm": 1.93, "refractive_index_at_589_nm_by_polarisation": {"across c": 1.94, "along c": 1.9}, "birefringence_at_long_wavelengths": 0.036, "birefringence_at_589_nm": 0.039, "abbe_number": 43, "onset_of_direct_absorption_at_1_per_μm_eV": 5.92, "onset_above_band_gap_eV": 0.09, "onset_of_direct_absorption_at_10_per_μm_eV": 6.14, "direct_absorption_at_589_nm_per_μm": 0, "efficiency_of_an_ideal_solar_cell_0.5_μm_thick_by_direct_absorption_percent": 0.0}, "ground_state": {"method": "r²SCAN", "program": "dft", "energy_above_hull_meV_per_atom": 35, "magnetic_order": "none"}, "notes_on_the_results": {"notes": ["Every transition is moved up by 1.02 eV, which makes the least direct gap 5.91 eV, as in HSE06. The band gap in HSE06 is 5.83 eV, and without phonons nothing is absorbed between the two.", "The transition across r²SCAN's least direct gap, at Γ, is allowed: its Kane energy 2|p|²/m is 8.27 eV, as a mean over polarisations (8.7 across c and 7.5 along c). That is summed over the 3 transitions within about 0.03 eV of the lowest.", "The polarisations' onsets lie close together: their spread, from where one reaches 1 per μm to where all do, is 0.01 eV.", "Up to 13 eV, the mean ε₂, smoothed by 0.1 eV, has peaks of 2.7 at 6.5 eV, 5.1 at 7.6 eV and 4.6 at 10.4 eV.", "The onsets share the error of HSE06's gap. In our tests on crystals other than halides to which it gave 4 to 6 eV, HSE06 missed 14 measured band gaps by 0.4 eV on average, nearly always too narrow, and 28 edges of absorption by as much, either way."]}, "run_times": {"this_property": ["HSE06 single point with band energies (10 atoms, 4×4×4 k-mesh, bands at 2 k-points): 16 s on 16 vCPUs (AMD EPYC).", "r²SCAN single point with independent-particle optics (10 atoms, 162 k-points, 81-point k-mesh for the optics, 73 bands, k·p interpolation between the k-points): 20 s on 4 vCPUs (AMD EPYC).", "r²SCAN single point with independent-particle optics (10 atoms, 162 k-points, 1 k-point for the optics, 23 empty bands): 9 s on 4 vCPUs (AMD EPYC).", "Together these used 6.2 vCPU-minutes."]}}